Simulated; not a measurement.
{"material": "HfC on InP(001)", "family": "semiconductors under one contact", "design": {"semiconductor": "InP", "face": "(001)", "contact": "HfC"}, "name": "HfC on InP(001)", "semiconductor": "InP", "semiconductor_face": "(001)", "contact": "HfC", "contact_structure": "rock salt", "contact_space_group": "Fm-3m", "spin": "none, so any magnetic order is left out", "terminating_element": null, "segregated_element": null, "method": "Periodic cells of alternating semiconductor and contact, each with two interfaces and its own orientation of the contact, which takes the strain. The learned potential PET-MAD chose each cell's endings and arrangement. Our DFT code then relaxed all but the semiconductor's middle in r²SCAN (PAW, 480 eV). A barrier joins r²SCAN's Fermi level to the bulk's HSE06 band edges through the electrostatic potential in that middle, with spin–orbit coupling in the valence edge. It and the interface energy are means of the cell's two interfaces. The interface energy is against the bulk semiconductor and the strained contact, whose strain energy is the learned potential's, at the chemical potentials given, which are in the middle of any range that is left free, and against the pure element for any added atoms. That with no reservoir has each cell at the potentials that favour it least, of those that the two crystals allow. A relaxation has settled once its forces are under 0.12 eV/Å and the next step promises under 0.03 eV, or once they are under 0.35 eV/Å and two steps have gained under 0.03 eV.", "check_against_measurements": {"summary": "The calculated electron barriers were compared with 84 published values, for cleanly laid metals and a few silicides on 16 semiconductors, and their difference between two semiconductors under one contact was 0.42 eV off (root mean square), or 0.38 eV without two partly finished cases. Diamond, SiC, GaN and ZnO were then set aside, as their barriers had been 0.6 to 1.2 eV off in separate checks of changing the contact, and on the other eleven it was 0.30 eV off, against 0.58 eV for predicting none, with barriers that were 0.16 eV too low on average, and nearly 0.4 eV on ZnS, ZnTe and CdTe. The difference between two contacts on one III–V crystal was worse than predicting none, and so was that between two nitrides or other such compounds on Si or Ge. On Ge, counting a later comparison, six of the seven contacts that were calculated under 0.35 eV measure 0.49 to 0.60. The ordered alloys, InAs, GaSb, AlSb, AlP, BP, BAs, BeTe, CdSe, the polar faces of CdS, compound contacts on any of these but Si and Ge, hole barriers, interface energies and the effect of changing the face are unchecked.", "properties": {"electron barrier": {"bar": "missed, with an error in a change of 0.42 eV, against a bar of 0.40 and 1.50 for predicting no change, once two partly finished cases are counted", "least_change_taken_as_resolved": "0.45 eV"}}, "failed": {"a barrier's change between two contacts on one III–V crystal": "an error in a change of 0.22 eV, against a bar of 0.40 and 0.17 for predicting no change", "a barrier's change between two nitrides or other such compounds on Si or Ge": "an error in a change of 0.36 eV, against a bar of 0.40 and 0.26 for predicting no change"}}, "notes": ["every interface is clean and at 0 K; the search lets the outer 3 to 4 Å of each crystal mix, which for a reactive metal can take up most or all of the contact, as that may be only 11 Å thick", "the search is short and can miss the lowest arrangement, and the barriers have no image lowering or band bending", "the k-mesh is shifted to leave out the zone's centre, so states at a band's very edge aren't sampled; a negative barrier means that the Fermi level lies in the band, and its size is rough", "VASP supplied the band edges' small steps from the k-mesh to the true extrema, and the spin–orbit shift"], "caution": "Some of these results are doubtful; see the notes after them.", "electron_barrier_eV": 0.17, "hole_barrier_eV": 1.17, "hse06_band_gap_eV": 1.34, "interface_energy_J_per_m2": 0.66, "interface_energy_with_no_reservoir_J_per_m2": 1.57, "values_are": "means over the cells", "cells_without_a_result": 0, "barrier_standard_error_eV": 0.15, "barrier_standard_error_is": "from these cells' scatter", "chemical_potentials_against_the_elements_eV": {"In": -0.38, "P": -0.38, "Hf": -1.14, "C": -1.14}, "cells": [{"contact_face": "(111)", "contact_strains_percent": [3.9, -0.1], "area_angstrom2": 87.1, "formula": "C45Hf54In40P48", "electron_barrier_eV": 0.02, "hole_barrier_eV": 1.32, "interface_energy_J_per_m2": 0.39, "rough_electron_barriers_at_the_semiconductors_upper_and_lower_faces_from_the_field_in_its_middle_eV": [0.09, -0.05], "k_mesh": [6, 2, 1], "largest_force_eV_per_angstrom": 0.094, "relaxation_settled": true, "thickest_mixed_layer_angstrom": 0.0, "contact_atoms": 99, "contact_atoms_over_3.6_angstrom_from_the_semiconductors": 64, "structure_from_the_learned_potential": {"lattice_angstrom": [[4.174, 4.174, 0.0], [-12.523, 8.349, 0.0], [0.884, -0.047, 40.769]], "species": ["Hf", "Hf", "Hf", "Hf", "Hf", "Hf", "Hf", "Hf", "Hf", "C", "C", "C", "C", "C", "C", "C", "C", "C", "Hf", "Hf", "Hf", "Hf", "Hf", "Hf", "Hf", "Hf", "Hf", "P", "P", "P", "P", "P", "P", "P", "In", "In", "In", "In", "In", "P", "P", "P", "P", "P", "In", "In", "In", "In", "In", "P", "P", "P", "P", "P", "In", "In", "In", "In", "In", "P", "P", "P", "P", "P", "In", "In", "In", "In", "In", "P", "P", "P", "P", "P", "In", "In", "In", "In", "In", "P", "P", "P", "P", "P", "In", "In", "In", "In", "In", "P", "P", "P", "P", "P", "In", "In", "In", "In", "In", "P", "P", "P", "P", "P", "In", "In", "In", "In", "In", "P", "P", "P", "P", "P", "P", "Hf", "Hf", "Hf", "Hf", "Hf", "Hf", "Hf", "Hf", "Hf", "C", "C", "C", "C", "C", "C", "C", "C", "C", "Hf", "Hf", "Hf", "Hf", "Hf", "Hf", "Hf", "Hf", "Hf", "C", "C", "C", "C", "C", "C", "C", "C", "C", "Hf", "Hf", "Hf", "Hf", "Hf", "Hf", "Hf", "Hf", "Hf", "C", "C", "C", "C", "C", "C", "C", "C", "C", "Hf", "Hf", "Hf", "Hf", "Hf", "Hf", "Hf", "Hf", "Hf", "C", "C", "C", "C", "C", "C", "C", "C", "C"], "cartesian_positions_angstrom": [[-9.502, 7.023, -16.523], [-2.98, 8.861, -16.503], [0.723, 0.979, -16.508], [-6.256, 7.922, -16.501], [-1.621, 3.296, -16.489], [1.638, 4.207, -16.489], [-8.566, 10.267, -16.496], [-0.678, 6.549, -16.461], [-3.908, 5.628, -16.46], [0.251, 2.791, -15.102], [-7.639, 6.541, -15.104], [-6.745, 9.796, -15.074], [-4.388, 7.444, -15.042], [1.157, 6.078, -15.039], [3.485, 3.732, -15.041], [-9.961, 8.868, -15.025], [-5.319, 4.233, -14.98], [-2.077, 5.156, -14.974], [-4.844, 9.367, -14.046], [-1.115, 1.456, -13.977], [-0.205, 4.672, -13.928], [-8.126, 8.416, -13.93], [-5.8, 6.06, -13.87], [-7.214, 11.642, -13.873], [-3.503, 3.771, -13.834], [2.074, 2.318, -13.842], [-2.593, 7.027, -13.797], [-8.427, 10.191, -12.03], [-8.797, 6.782, -12.001], [0.466, 0.896, -12.007], [-3.37, 9.075, -11.993], [-3.926, 5.668, -11.993], [-0.232, 6.336, -11.958], [-0.337, 2.982, -11.923], [-5.944, 6.138, -10.393], [-2.325, 2.264, -10.374], [-10.36, 10.4, -10.34], [-6.468, 10.492, -10.316], [-2.106, 6.287, -10.24], [-6.237, 8.296, -9.011], [2.079, 4.234, -9.006], [-10.454, 8.358, -8.796], [-6.2, 4.176, -8.77], [-2.136, 4.213, -8.764], [-0.058, 0.027, -7.388], [-4.196, 8.375, -7.42], [-8.305, 8.308, -7.413], [0.033, 4.158, -7.419], [-4.174, 4.17, -7.246], [-0.002, 2.095, -5.92], [-8.349, 6.253, -5.92], [-8.347, 10.424, -5.96], [0.011, 6.209, -5.897], [-4.182, 6.311, -5.902], [-6.262, 10.436, -4.428], [-2.087, 6.262, -4.428], [-6.262, 6.262, -4.428], [2.087, 2.087, -4.428], [-2.087, 2.087, -4.428], [-10.436, 8.349, -2.952], [-6.262, 4.174, -2.952], [-6.262, 8.349, -2.952], [2.087, 4.174, -2.952], [-2.087, 4.174, -2.952], [-4.174, 8.349, -1.476], [0.0, 4.174, -1.476], [-4.174, 4.174, -1.476], [-8.349, 8.349, -1.476], [0.0, 0.0, -1.476], [-8.349, 6.262, 0.0], [0.0, 6.262, 0.0], [-4.174, 6.262, 0.0], [-8.349, 10.436, 0.0], [0.0, 2.087, 0.0], [-2.087, 6.262, 1.476], [2.087, 2.087, 1.476], [-2.087, 2.087, 1.476], [-6.262, 6.262, 1.476], [-6.262, 10.436, 1.476], [-6.262, 4.174, 2.952], [2.087, 4.174, 2.952], [-2.087, 4.174, 2.952], [-6.262, 8.349, 2.952], [-10.436, 8.349, 2.952], [0.0, 4.174, 4.428], [-8.349, 8.349, 4.428], [0.0, 0.0, 4.428], [-4.174, 4.174, 4.428], [-4.174, 8.349, 4.428], [0.038, 6.26, 5.946], [-8.378, 10.438, 5.919], [0.006, 2.1, 5.944], [-4.212, 6.262, 5.893], [-8.327, 6.249, 5.889], [2.08, 2.114, 7.432], [-6.278, 6.235, 7.397], [-6.248, 10.373, 7.309], [-2.047, 2.103, 7.451], [-2.117, 6.32, 7.305], [-10.421, 8.275, 8.761], [-2.129, 4.29, 8.823], [-6.283, 8.323, 8.847], [-2.16, 8.326, 8.898], [2.175, 4.187, 9.021], [-0.026, 4.502, 10.256], [-4.213, 4.296, 10.299], [-8.405, 8.265, 10.302], [-4.264, 8.343, 10.383], [-8.183, 12.248, 10.416], [-8.345, 6.276, 11.895], [-4.617, 6.241, 11.926], [0.016, 6.496, 11.956], [-7.7, 10.149, 11.943], [-10.995, 9.428, 12.063], [-0.839, 3.119, 12.129], [-9.102, 8.844, 13.739], [-8.099, 12.048, 13.788], [-5.845, 9.759, 13.798], [-4.462, 4.182, 13.834], [-1.146, 5.08, 13.831], [-2.165, 1.926, 13.838], [-6.714, 6.462, 13.844], [1.035, 2.714, 13.885], [-3.519, 7.411, 13.921], [-7.205, 8.322, 14.923], [-10.477, 7.394, 14.94], [-9.543, 10.644, 14.962], [-2.625, 3.721, 14.983], [-1.658, 6.978, 14.987], [-3.96, 9.283, 14.991], [0.639, 4.65, 14.993], [-0.299, 1.37, 15.003], [-4.863, 6.041, 15.067], [2.508, 4.161, 16.398], [-8.616, 6.948, 16.401], [-7.707, 10.175, 16.403], [0.178, 6.488, 16.443], [-5.369, 7.889, 16.439], [-3.051, 5.555, 16.449], [-10.943, 9.251, 16.427], [-6.289, 4.643, 16.452], [-0.754, 3.231, 16.453], [1.115, 2.769, 17.677], [-8.155, 12.045, 17.668], [-1.191, 5.097, 17.696], [-2.13, 1.847, 17.687], [-3.51, 7.424, 17.702], [-4.44, 4.173, 17.706], [-5.834, 9.743, 17.673], [-6.762, 6.498, 17.688], [-9.08, 8.807, 17.665], [-2.591, 3.701, 19.057], [0.66, 4.629, 19.041], [-4.903, 6.03, 19.053], [-1.661, 6.955, 19.056], [-7.227, 8.344, 19.034], [-3.978, 9.276, 19.041], [-9.55, 10.664, 19.028], [-10.475, 7.409, 19.03], [-0.273, 1.379, 19.038], [-0.733, 3.239, 20.358], [2.513, 4.168, 20.35], [-3.048, 5.561, 20.365], [0.197, 6.486, 20.365], [-5.368, 7.884, 20.354], [-6.295, 4.636, 20.362], [-7.69, 10.201, 20.343], [-8.616, 6.956, 20.347], [-10.938, 9.272, 20.344], [-4.43, 4.174, 21.677], [-1.188, 5.102, 21.677], [-6.758, 6.492, 21.661], [-3.509, 7.423, 21.673], [-9.076, 8.819, 21.649], [-5.83, 9.738, 21.66], [1.121, 2.782, 21.663], [-8.152, 12.061, 21.658], [-2.122, 1.849, 21.675], [-2.589, 3.706, 23.041], [0.657, 4.638, 23.034], [-4.896, 6.022, 23.026], [-1.654, 6.949, 23.038], [-7.225, 8.349, 23.01], [-3.972, 9.277, 23.018], [-9.547, 10.662, 23.009], [-10.474, 7.417, 23.008], [-0.27, 1.387, 23.02]]}, "structure_relaxed_in_r2scan": {"lattice_angstrom": [[4.174, 4.174, 0.0], [-12.523, 8.349, 0.0], [0.882, -0.027, 40.746]], "species": ["Hf", "Hf", "Hf", "Hf", "Hf", "Hf", "Hf", "Hf", "Hf", "C", "C", "C", "C", "C", "C", "C", "C", "C", "Hf", "Hf", "Hf", "Hf", "Hf", "Hf", "Hf", "Hf", "Hf", "P", "P", "P", "P", "P", "P", "P", "In", "In", "In", "In", "In", "P", "P", "P", "P", "P", "In", "In", "In", "In", "In", "P", "P", "P", "P", "P", "In", "In", "In", "In", "In", "P", "P", "P", "P", "P", "In", "In", "In", "In", "In", "P", "P", "P", "P", "P", "In", "In", "In", "In", "In", "P", "P", "P", "P", "P", "In", "In", "In", "In", "In", "P", "P", "P", "P", "P", "In", "In", "In", "In", "In", "P", "P", "P", "P", "P", "In", "In", "In", "In", "In", "P", "P", "P", "P", "P", "P", "Hf", "Hf", "Hf", "Hf", "Hf", "Hf", "Hf", "Hf", "Hf", "C", "C", "C", "C", "C", "C", "C", "C", "C", "Hf", "Hf", "Hf", "Hf", "Hf", "Hf", "Hf", "Hf", "Hf", "C", "C", "C", "C", "C", "C", "C", "C", "C", "Hf", "Hf", "Hf", "Hf", "Hf", "Hf", "Hf", "Hf", "Hf", "C", "C", "C", "C", "C", "C", "C", "C", "C", "Hf", "Hf", "Hf", "Hf", "Hf", "Hf", "Hf", "Hf", "Hf", "C", "C", "C", "C", "C", "C", "C", "C", "C"], "cartesian_positions_angstrom": [[-9.494, 7.002, -16.512], [-2.986, 8.843, -16.484], [0.72, 0.957, -16.5], [-6.248, 7.91, -16.509], [-1.61, 3.282, -16.484], [1.648, 4.194, -16.487], [-8.567, 10.248, -16.485], [-0.678, 6.538, -16.472], [-3.919, 5.608, -16.455], [0.249, 2.763, -15.083], [-7.659, 6.499, -15.087], [-6.74, 9.789, -15.063], [-4.375, 7.431, -15.045], [1.164, 6.072, -15.026], [3.496, 3.711, -15.026], [-9.943, 8.861, -15.02], [-5.311, 4.232, -14.961], [-2.063, 5.145, -14.981], [-4.873, 9.312, -14.018], [-1.11, 1.434, -13.96], [-0.195, 4.677, -13.932], [-8.096, 8.391, -13.91], [-5.822, 6.068, -13.842], [-7.202, 11.622, -13.859], [-3.489, 3.766, -13.828], [2.076, 2.304, -13.836], [-2.587, 7.0, -13.806], [-8.446, 10.176, -11.992], [-8.793, 6.772, -12.0], [0.497, 0.882, -12.009], [-3.339, 8.992, -12.003], [-3.889, 5.603, -11.986], [-0.23, 6.328, -11.942], [-0.372, 2.992, -11.934], [-5.954, 6.18, -10.47], [-2.33, 2.281, -10.384], [-10.394, 10.415, -10.335], [-6.465, 10.494, -10.344], [-2.122, 6.349, -10.254], [-6.238, 8.305, -9.008], [2.075, 4.254, -8.988], [-10.462, 8.359, -8.795], [-6.2, 4.234, -8.768], [-2.141, 4.247, -8.77], [-0.054, 0.032, -7.387], [-4.192, 8.387, -7.43], [-8.308, 8.31, -7.427], [0.02, 4.17, -7.431], [-4.175, 4.186, -7.257], [-0.003, 2.107, -5.907], [-8.35, 6.263, -5.906], [-8.35, 10.426, -5.942], [0.008, 6.223, -5.884], [-4.18, 6.324, -5.887], [-6.262, 10.436, -4.428], [-2.087, 6.262, -4.428], [-6.262, 6.262, -4.428], [2.087, 2.087, -4.428], [-2.087, 2.087, -4.428], [-10.436, 8.349, -2.952], [-6.262, 4.174, -2.952], [-6.262, 8.349, -2.952], [2.087, 4.174, -2.952], [-2.087, 4.174, -2.952], [-4.174, 8.349, -1.476], [0.0, 4.174, -1.476], [-4.174, 4.174, -1.476], [-8.349, 8.349, -1.476], [0.0, 0.0, -1.476], [-8.349, 6.262, 0.0], [0.0, 6.262, 0.0], [-4.174, 6.262, 0.0], [-8.349, 10.436, 0.0], [0.0, 2.087, 0.0], [-2.087, 6.262, 1.476], [2.087, 2.087, 1.476], [-2.087, 2.087, 1.476], [-6.262, 6.262, 1.476], [-6.262, 10.436, 1.476], [-6.262, 4.174, 2.952], [2.087, 4.174, 2.952], [-2.087, 4.174, 2.952], [-6.262, 8.349, 2.952], [-10.436, 8.349, 2.952], [0.0, 4.174, 4.428], [-8.349, 8.349, 4.428], [0.0, 0.0, 4.428], [-4.174, 4.174, 4.428], [-4.174, 8.349, 4.428], [0.034, 6.26, 5.923], [-8.376, 10.433, 5.903], [0.004, 2.098, 5.919], [-4.218, 6.266, 5.879], [-8.33, 6.25, 5.879], [2.075, 2.098, 7.429], [-6.278, 6.25, 7.414], [-6.25, 10.363, 7.324], [-2.049, 2.091, 7.448], [-2.119, 6.318, 7.305], [-10.468, 8.267, 8.754], [-2.131, 4.276, 8.797], [-6.303, 8.328, 8.872], [-2.139, 8.33, 8.878], [2.165, 4.175, 8.993], [-0.033, 4.487, 10.253], [-4.197, 4.298, 10.31], [-8.466, 8.282, 10.327], [-4.234, 8.329, 10.396], [-8.232, 12.258, 10.46], [-8.337, 6.273, 11.884], [-4.598, 6.242, 11.921], [-0.02, 6.486, 11.935], [-7.661, 10.141, 11.941], [-10.965, 9.443, 12.025], [-0.84, 3.092, 12.105], [-9.075, 8.855, 13.769], [-8.125, 12.058, 13.798], [-5.829, 9.757, 13.822], [-4.48, 4.186, 13.83], [-1.148, 5.08, 13.835], [-2.155, 1.897, 13.84], [-6.716, 6.446, 13.859], [1.064, 2.732, 13.89], [-3.511, 7.413, 13.914], [-7.215, 8.314, 14.92], [-10.479, 7.402, 14.931], [-9.528, 10.646, 14.971], [-2.622, 3.697, 14.966], [-1.646, 6.975, 14.98], [-3.96, 9.296, 14.998], [0.624, 4.655, 14.994], [-0.266, 1.389, 15.006], [-4.836, 6.049, 15.058], [2.509, 4.161, 16.42], [-8.618, 6.951, 16.432], [-7.699, 10.196, 16.422], [0.192, 6.484, 16.449], [-5.363, 7.878, 16.441], [-3.058, 5.556, 16.454], [-10.942, 9.262, 16.433], [-6.288, 4.635, 16.456], [-0.74, 3.238, 16.456], [1.119, 2.777, 17.677], [-8.149, 12.051, 17.668], [-1.193, 5.1, 17.691], [-2.126, 1.849, 17.682], [-3.505, 7.427, 17.7], [-4.439, 4.176, 17.694], [-5.828, 9.739, 17.664], [-6.758, 6.497, 17.68], [-9.074, 8.809, 17.663], [-2.587, 3.703, 19.056], [0.658, 4.629, 19.051], [-4.903, 6.028, 19.056], [-1.655, 6.954, 19.052], [-7.224, 8.347, 19.035], [-3.976, 9.271, 19.044], [-9.548, 10.661, 19.034], [-10.474, 7.417, 19.036], [-0.271, 1.38, 19.04], [-0.73, 3.248, 20.352], [2.516, 4.172, 20.344], [-3.048, 5.561, 20.361], [0.197, 6.492, 20.357], [-5.367, 7.883, 20.348], [-6.295, 4.639, 20.357], [-7.686, 10.202, 20.339], [-8.616, 6.96, 20.341], [-10.933, 9.273, 20.34], [-4.431, 4.176, 21.664], [-1.19, 5.103, 21.665], [-6.755, 6.493, 21.648], [-3.501, 7.423, 21.659], [-9.075, 8.816, 21.641], [-5.829, 9.743, 21.645], [1.127, 2.781, 21.652], [-8.152, 12.06, 21.646], [-2.119, 1.853, 21.662], [-2.586, 3.708, 23.034], [0.662, 4.646, 23.025], [-4.899, 6.028, 23.026], [-1.654, 6.953, 23.032], [-7.223, 8.351, 23.008], [-3.978, 9.275, 23.006], [-9.548, 10.671, 23.008], [-10.475, 7.422, 23.005], [-0.268, 1.39, 23.009]]}}, {"contact_face": "(100)", "contact_strains_percent": [0.6, 0.6], "area_angstrom2": 87.1, "formula": "C44Hf48In40P45", "electron_barrier_eV": 0.31, "hole_barrier_eV": 1.02, "interface_energy_J_per_m2": 0.94, "rough_electron_barriers_at_the_semiconductors_upper_and_lower_faces_from_the_field_in_its_middle_eV": [0.09, 0.53], "k_mesh": [4, 4, 1], "largest_force_eV_per_angstrom": 0.059, "relaxation_settled": true, "thickest_mixed_layer_angstrom": 0.0, "contact_atoms": 92, "contact_atoms_over_3.6_angstrom_from_the_semiconductors": 60, "structure_from_the_learned_potential": {"lattice_angstrom": [[4.174, 8.349, 0.0], [-8.349, 4.174, 0.0], [-1.025, -0.724, 38.247]], "species": ["C", "Hf", "Hf", "Hf", "C", "Hf", "C", "C", "C", "Hf", "Hf", "C", "Hf", "C", "C", "Hf", "Hf", "C", "Hf", "Hf", "Hf", "Hf", "Hf", "C", "C", "C", "Hf", "C", "C", "Hf", "P", "P", "P", "P", "P", "In", "In", "In", "In", "In", "P", "P", "P", "P", "P", "In", "In", "In", "In", "In", "P", "P", "P", "P", "P", "In", "In", "In", "In", "In", "P", "P", "P", "P", "P", "In", "In", "In", "In", "In", "P", "P", "P", "P", "P", "In", "In", "In", "In", "In", "P", "P", "P", "P", "P", "In", "In", "In", "In", "In", "P", "P", "P", "P", "P", "In", "In", "In", "In", "In", "P", "P", "P", "P", "P", "In", "In", "In", "In", "In", "P", "P", "P", "P", "P", "C", "C", "C", "Hf", "C", "Hf", "Hf", "C", "Hf", "C", "Hf", "Hf", "Hf", "Hf", "C", "Hf", "C", "Hf", "C", "C", "C", "Hf", "Hf", "C", "C", "Hf", "Hf", "Hf", "Hf", "C", "C", "C", "C", "C", "C", "C", "C", "C", "Hf", "Hf", "Hf", "Hf", "Hf", "Hf", "Hf", "Hf", "C", "C", "C", "C", "C", "C", "C", "C", "Hf", "Hf", "Hf", "Hf", "Hf", "Hf", "Hf", "Hf"], "cartesian_positions_angstrom": [[-4.08, 4.5, -15.738], [0.107, 7.628, -15.785], [3.22, 8.679, -15.785], [-1.986, 3.453, -15.78], [-5.127, 7.63, -15.696], [1.133, 4.479, -15.775], [-0.944, 5.551, -15.696], [0.089, 2.391, -15.694], [1.145, 9.705, -15.694], [-6.17, 5.56, -15.768], [-0.925, 10.774, -15.764], [2.173, 6.588, -15.676], [-3.047, 6.579, -15.752], [-1.991, 8.678, -15.679], [-3.042, 11.806, -15.674], [-4.106, 9.718, -15.738], [-2.084, 8.699, -13.529], [-3.028, 6.625, -13.532], [-2.91, 11.843, -13.512], [-0.983, 5.415, -13.497], [-4.08, 4.535, -13.488], [-3.029, 1.544, -13.489], [2.172, 6.399, -13.472], [-0.954, 10.742, -13.48], [-1.983, 3.475, -13.465], [-6.158, 5.535, -13.432], [-5.194, 7.564, -13.448], [1.123, 4.466, -13.44], [-4.067, 9.729, -13.419], [0.146, 2.502, -13.436], [3.226, 8.628, -12.862], [0.079, 7.651, -12.863], [-3.288, 6.321, -11.779], [-4.674, 2.673, -11.718], [-4.437, 9.529, -11.64], [-6.865, 6.326, -10.573], [-1.675, 2.15, -10.532], [1.627, 6.221, -10.178], [-1.318, 6.246, -10.124], [-2.383, 10.36, -10.115], [-6.377, 4.271, -8.954], [2.111, 8.427, -8.942], [-2.053, 4.12, -8.877], [-6.261, 8.231, -8.862], [-2.022, 8.302, -8.727], [0.093, 8.44, -7.33], [-4.215, 4.194, -7.501], [-4.196, 8.291, -7.368], [-0.034, 0.003, -7.382], [0.011, 4.126, -7.342], [-4.172, 2.172, -5.902], [-4.18, 6.212, -5.913], [-4.177, 10.417, -5.926], [-0.006, 2.056, -5.869], [0.016, 6.276, -5.926], [2.087, 6.262, -4.428], [-2.087, 2.087, -4.428], [-2.087, 6.262, -4.428], [-2.087, 10.436, -4.428], [-6.262, 6.262, -4.428], [2.087, 8.349, -2.952], [-2.087, 4.174, -2.952], [-2.087, 8.349, -2.952], [-6.262, 4.174, -2.952], [2.087, 4.174, -2.952], [-4.174, 8.349, -1.476], [0.0, 0.0, -1.476], [0.0, 4.174, -1.476], [0.0, 8.349, -1.476], [-4.174, 4.174, -1.476], [-4.174, 10.436, 0.0], [0.0, 2.087, 0.0], [0.0, 6.262, 0.0], [-4.174, 2.087, 0.0], [-4.174, 6.262, 0.0], [-2.087, 6.262, 1.476], [-2.087, 10.436, 1.476], [-6.262, 6.262, 1.476], [2.087, 6.262, 1.476], [-2.087, 2.087, 1.476], [-2.087, 8.349, 2.952], [-6.262, 4.174, 2.952], [2.087, 4.174, 2.952], [2.087, 8.349, 2.952], [-2.087, 4.174, 2.952], [0.0, 4.174, 4.428], [0.0, 8.349, 4.428], [-4.174, 4.174, 4.428], [-4.174, 8.349, 4.428], [0.0, 0.0, 4.428], [0.022, 6.257, 5.904], [-4.219, 2.083, 5.909], [-4.094, 6.273, 5.897], [-4.16, 10.433, 5.972], [-0.053, 2.084, 5.9], [-6.244, 6.261, 7.231], [2.068, 6.215, 7.414], [-2.154, 2.081, 7.377], [-2.014, 6.326, 7.418], [-2.066, 10.408, 7.468], [-6.17, 8.231, 8.81], [-6.174, 4.259, 8.794], [-2.127, 4.196, 8.841], [1.893, 8.337, 8.865], [-2.017, 8.358, 9.055], [4.136, 8.324, 10.002], [0.035, 3.977, 10.146], [-4.145, 4.887, 10.293], [-4.158, 7.868, 10.474], [-0.002, 8.372, 10.736], [-3.748, 10.481, 11.513], [-1.037, 1.901, 11.544], [0.946, 5.988, 11.569], [-5.112, 3.775, 12.566], [-6.184, 6.918, 12.738], [-4.112, 11.082, 13.231], [0.129, 8.967, 13.093], [-1.974, 4.834, 13.296], [-3.876, 5.942, 13.305], [-2.974, 7.944, 13.302], [-1.947, 9.888, 13.317], [-0.012, 3.88, 13.36], [-0.917, 1.694, 13.346], [-5.053, 9.05, 13.365], [1.143, 5.885, 13.363], [-2.944, 2.716, 13.322], [-7.343, 4.768, 13.356], [-0.967, 6.899, 13.405], [2.138, 7.948, 13.41], [-7.188, 4.812, 15.515], [-4.044, 11.059, 15.618], [-4.085, 5.858, 15.53], [1.142, 5.853, 15.632], [-5.107, 8.988, 15.557], [-1.964, 10.051, 15.537], [-3.039, 2.728, 15.525], [-6.147, 6.907, 15.642], [-0.936, 1.71, 15.63], [2.189, 7.953, 15.551], [0.112, 3.773, 15.564], [-1.996, 4.82, 15.644], [0.099, 9.004, 15.652], [-3.024, 7.951, 15.645], [-5.102, 3.785, 15.658], [-0.926, 6.913, 15.592], [-6.154, 6.902, 17.876], [-5.11, 3.776, 17.861], [-1.981, 4.817, 17.9], [-0.934, 1.683, 17.894], [-4.064, 11.08, 17.886], [-3.022, 7.951, 17.902], [0.114, 8.993, 17.884], [1.156, 5.861, 17.91], [2.201, 7.946, 17.911], [-5.11, 9.0, 17.913], [-1.983, 10.037, 17.907], [-0.932, 6.904, 17.916], [0.108, 3.78, 17.912], [-7.206, 4.82, 17.909], [-4.062, 5.871, 17.909], [-3.013, 2.731, 17.91], [-7.196, 4.815, 20.204], [-1.977, 10.034, 20.203], [-3.02, 2.728, 20.199], [2.2, 7.942, 20.226], [-5.107, 8.993, 20.221], [-4.064, 5.866, 20.194], [-0.934, 6.907, 20.234], [0.111, 3.772, 20.208], [1.159, 5.855, 20.204], [-6.145, 6.909, 20.202], [-3.029, 7.954, 20.207], [-1.982, 4.821, 20.204], [-0.93, 1.688, 20.202], [-4.058, 11.076, 20.206], [-5.108, 3.782, 20.196], [0.107, 9.0, 20.193]]}, "structure_relaxed_in_r2scan": {"lattice_angstrom": [[4.174, 8.349, 0.0], [-8.349, 4.174, 0.0], [-1.032, -0.733, 38.256]], "species": ["C", "Hf", "Hf", "Hf", "C", "Hf", "C", "C", "C", "Hf", "Hf", "C", "Hf", "C", "C", "Hf", "Hf", "C", "Hf", "Hf", "Hf", "Hf", "Hf", "C", "C", "C", "Hf", "C", "C", "Hf", "P", "P", "P", "P", "P", "In", "In", "In", "In", "In", "P", "P", "P", "P", "P", "In", "In", "In", "In", "In", "P", "P", "P", "P", "P", "In", "In", "In", "In", "In", "P", "P", "P", "P", "P", "In", "In", "In", "In", "In", "P", "P", "P", "P", "P", "In", "In", "In", "In", "In", "P", "P", "P", "P", "P", "In", "In", "In", "In", "In", "P", "P", "P", "P", "P", "In", "In", "In", "In", "In", "P", "P", "P", "P", "P", "In", "In", "In", "In", "In", "P", "P", "P", "P", "P", "C", "C", "C", "Hf", "C", "Hf", "Hf", "C", "Hf", "C", "Hf", "Hf", "Hf", "Hf", "C", "Hf", "C", "Hf", "C", "C", "C", "Hf", "Hf", "C", "C", "Hf", "Hf", "Hf", "Hf", "C", "C", "C", "C", "C", "C", "C", "C", "C", "Hf", "Hf", "Hf", "Hf", "Hf", "Hf", "Hf", "Hf", "C", "C", "C", "C", "C", "C", "C", "C", "Hf", "Hf", "Hf", "Hf", "Hf", "Hf", "Hf", "Hf"], "cartesian_positions_angstrom": [[-4.074, 4.514, -15.753], [0.112, 7.639, -15.788], [3.229, 8.685, -15.791], [-1.979, 3.467, -15.784], [-5.126, 7.633, -15.721], [1.142, 4.492, -15.786], [-0.939, 5.55, -15.706], [0.101, 2.41, -15.716], [1.157, 9.728, -15.694], [-6.171, 5.559, -15.778], [-0.923, 10.782, -15.755], [2.187, 6.594, -15.684], [-3.038, 6.585, -15.743], [-1.982, 8.682, -15.671], [-3.035, 11.824, -15.666], [-4.087, 9.73, -15.753], [-2.059, 8.702, -13.494], [-3.017, 6.615, -13.541], [-2.917, 11.839, -13.492], [-0.967, 5.433, -13.494], [-4.076, 4.541, -13.48], [-3.031, 1.544, -13.489], [2.196, 6.419, -13.49], [-0.947, 10.769, -13.492], [-1.971, 3.487, -13.458], [-6.157, 5.559, -13.429], [-5.169, 7.58, -13.469], [1.142, 4.469, -13.456], [-4.062, 9.722, -13.413], [0.148, 2.512, -13.463], [3.235, 8.657, -12.828], [0.101, 7.639, -12.858], [-3.254, 6.366, -11.783], [-4.708, 2.674, -11.718], [-4.427, 9.508, -11.632], [-6.957, 6.31, -10.496], [-1.672, 2.132, -10.51], [1.593, 6.216, -10.208], [-1.276, 6.253, -10.105], [-2.403, 10.346, -10.098], [-6.375, 4.256, -8.937], [2.107, 8.413, -8.945], [-2.08, 4.115, -8.895], [-6.253, 8.242, -8.876], [-2.031, 8.293, -8.71], [0.09, 8.436, -7.332], [-4.219, 4.182, -7.492], [-4.192, 8.28, -7.362], [-0.038, -0.002, -7.374], [0.005, 4.119, -7.366], [-4.173, 2.161, -5.891], [-4.181, 6.205, -5.903], [-4.18, 10.414, -5.919], [-0.006, 2.061, -5.869], [0.012, 6.266, -5.926], [2.087, 6.262, -4.428], [-2.087, 2.087, -4.428], [-2.087, 6.262, -4.428], [-2.087, 10.436, -4.428], [-6.262, 6.262, -4.428], [2.087, 8.349, -2.952], [-2.087, 4.174, -2.952], [-2.087, 8.349, -2.952], [-6.262, 4.174, -2.952], [2.087, 4.174, -2.952], [-4.174, 8.349, -1.476], [0.0, 0.0, -1.476], [0.0, 4.174, -1.476], [0.0, 8.349, -1.476], [-4.174, 4.174, -1.476], [-4.174, 10.436, 0.0], [0.0, 2.087, 0.0], [0.0, 6.262, 0.0], [-4.174, 2.087, 0.0], [-4.174, 6.262, 0.0], [-2.087, 6.262, 1.476], [-2.087, 10.436, 1.476], [-6.262, 6.262, 1.476], [2.087, 6.262, 1.476], [-2.087, 2.087, 1.476], [-2.087, 8.349, 2.952], [-6.262, 4.174, 2.952], [2.087, 4.174, 2.952], [2.087, 8.349, 2.952], [-2.087, 4.174, 2.952], [0.0, 4.174, 4.428], [0.0, 8.349, 4.428], [-4.174, 4.174, 4.428], [-4.174, 8.349, 4.428], [0.0, 0.0, 4.428], [0.007, 6.258, 5.898], [-4.222, 2.086, 5.901], [-4.096, 6.272, 5.894], [-4.165, 10.435, 5.955], [-0.054, 2.088, 5.893], [-6.25, 6.271, 7.232], [2.062, 6.218, 7.401], [-2.156, 2.093, 7.374], [-2.02, 6.332, 7.436], [-2.075, 10.406, 7.468], [-6.176, 8.245, 8.82], [-6.205, 4.26, 8.785], [-2.129, 4.196, 8.858], [1.883, 8.345, 8.84], [-2.022, 8.369, 9.06], [4.111, 8.321, 10.005], [0.033, 3.986, 10.177], [-4.174, 4.91, 10.257], [-4.159, 7.85, 10.479], [0.003, 8.379, 10.741], [-3.739, 10.49, 11.512], [-1.082, 1.9, 11.543], [0.967, 6.019, 11.578], [-5.09, 3.766, 12.532], [-6.17, 6.923, 12.708], [-4.11, 11.067, 13.246], [0.13, 8.962, 13.17], [-1.964, 4.836, 13.31], [-3.869, 5.935, 13.312], [-2.966, 7.938, 13.302], [-1.944, 9.895, 13.313], [0.0, 3.866, 13.345], [-0.923, 1.677, 13.349], [-5.065, 9.049, 13.369], [1.131, 5.883, 13.381], [-2.941, 2.698, 13.328], [-7.332, 4.764, 13.329], [-0.952, 6.901, 13.406], [2.144, 7.939, 13.412], [-7.175, 4.813, 15.493], [-4.031, 11.053, 15.605], [-4.068, 5.854, 15.531], [1.14, 5.854, 15.62], [-5.099, 8.986, 15.562], [-1.958, 10.042, 15.546], [-3.03, 2.732, 15.538], [-6.136, 6.902, 15.639], [-0.931, 1.702, 15.612], [2.19, 7.949, 15.551], [0.121, 3.772, 15.563], [-1.986, 4.819, 15.648], [0.1, 9.003, 15.653], [-3.018, 7.946, 15.647], [-5.1, 3.779, 15.652], [-0.926, 6.912, 15.602], [-6.155, 6.906, 17.864], [-5.107, 3.777, 17.853], [-1.979, 4.82, 17.896], [-0.927, 1.682, 17.886], [-4.06, 11.081, 17.886], [-3.018, 7.95, 17.904], [0.119, 8.992, 17.888], [1.158, 5.866, 17.912], [2.205, 7.946, 17.915], [-5.106, 9.004, 17.91], [-1.981, 10.039, 17.919], [-0.924, 6.905, 17.917], [0.112, 3.772, 17.906], [-7.204, 4.818, 17.908], [-4.06, 5.868, 17.921], [-3.008, 2.726, 17.915], [-7.19, 4.815, 20.2], [-1.977, 10.037, 20.207], [-3.016, 2.73, 20.203], [2.203, 7.943, 20.237], [-5.103, 8.993, 20.227], [-4.061, 5.869, 20.189], [-0.931, 6.908, 20.25], [0.117, 3.776, 20.204], [1.164, 5.857, 20.195], [-6.139, 6.91, 20.205], [-3.022, 7.951, 20.214], [-1.98, 4.822, 20.21], [-0.928, 1.686, 20.2], [-4.058, 11.074, 20.198], [-5.108, 3.778, 20.209], [0.104, 8.999, 20.199]]}}], "notes_on_the_results": {"notes": ["in cells 1 and 2 the two interfaces together are rich in the semiconductor's anions, as the search could choose among a face's endings and add atoms; a real contact with fewer to draw on could have another barrier", "at electron barriers under 0.09 eV the Fermi level is inside r²SCAN's own conduction band, whose electrons may hold the barrier up", "the search could add or remove atoms at the chemical potentials given, as if from a reservoir, and the interface energy includes what that gained; had the two crystals been their only source, with pure elements left over, the same cells would give 1.57 J/m², or less if those elements reacted in turn"]}, "run_times": ["structure search with the learned potential PET-MAD, 6 runs (101 to 238 atoms): 560 to 1,105 s each on 16 vCPUs (AMD EPYC).", "r²SCAN relaxation in our DFT code, 2 runs (177 to 187 atoms): 210 to 288 s each on 16 vCPUs (AMD EPYC, Intel Xeon).", "r²SCAN single point in our DFT code (187 atoms): 5,559 s on 16 vCPUs (Intel Xeon).", "r²SCAN single point in our DFT code (177 atoms): 319 s on 60 vCPUs (AMD EPYC)."]}